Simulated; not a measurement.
{"formula": "Pt9Cu2Au", "space_group": "P4/mmm", "property": "optical response and colour of a metal", "method": {"name": "r²SCAN", "program": "dft", "known_error": "In our tests on 21 metals, its reflectance near 633 nm missed the measured one by 4 percentage points in the median, but by 19 to 28 in copper, TiN and AuAl₂, and in an earlier test by 38 in VN."}, "notes": ["The spectrum is that of independent particles, without local fields or spin–orbit coupling. The free electrons' damping isn't calculated, but taken as 0.1 eV. The transitions between bands are smeared by 0.1 eV, and their lifetimes, which would smooth peaks and dips, are left out.", "A reflectance is a flat surface's at normal incidence, and the colour is that of its mirror reflection in daylight. They and ε are means over polarisations. The film is free-standing and has that mean ε, and the sunlight is AM1.5G. The sphere is far smaller than the wavelength, and a value for a range is a mean over photon energy.", "The lowest plasmon is taken as the first energy at which ε₁ rises through zero with an ε₂ under 2, or under 5 if that zero is sharp."], "structure": {"cell": {"a": 3.903, "c": 11.719}, "sites": [["Pt", "1a", 0, 0, 0], ["Pt", "2e", 0, 0.5, 0.5], ["Pt", "2g", 0, 0, 0.338], ["Pt", "4i", 0, 0.5, 0.1759], ["Cu", "2h", 0.5, 0.5, 0.3367], ["Au", "1c", 0.5, 0.5, 0]], "relaxed_in": "r²SCAN", "starting_structure": "a calculated one from the Alexandria database"}, "values": {"unscreened_plasma_energy_of_free_electrons_eV": 5.64, "least_unscreened_plasma_energy_over_polarisations_eV": 5.32, "polarisation_of_plasmon_and_onset": "none, as they are those of the mean ε", "lowest_plasmon_eV": null, "interband_onset_eV": null, "reflectance_percent": {"450 nm": 67, "550 nm": 74, "633 nm": 74, "650 nm": 74}, "permittivity_at_633_nm": {"ε1": -19, "ε2": 22}, "interband_ε2": {"0.5 eV": 122, "0.75 eV": 100, "1 eV": 50, "1.25 eV": 33, "1.5 eV": 27, "2 eV": 21, "3 eV": 9.6, "5 eV": 4.5}, "plasmonic_quality_−ε1/ε2_at_633_nm": 0.88, "colour_CIELAB": {"L*": 89, "a*": -2, "b*": 5, "C*": 5}, "sunlight_absorbed_by_an_opaque_piece_percent": 22, "daylight_through_a_10_nm_film_percent": 20, "width_of_hyperbolic_range_eV": 0.0, "absorption_of_a_small_sphere_in_water_um2_per_um3": {"400 to 700 nm": 14, "700 to 1350 nm": 2.3}, "mean_interband_ε2_from_800_to_2500_nm": 61}, "ground_state": {"method": "r²SCAN", "program": "dft", "energy_above_hull_meV_per_atom": 25, "magnetic_order": "none"}, "notes_on_the_results": {"notes": ["The free electrons' plasma energy is 5.64 eV (5.8 across c and 5.3 along c). The mean ε₁ first rises through zero at 5.90 eV, but with an ε₂ of 3.7 that is too damped to count as a plasmon. With such a loss a zero counts only if its width is under a fifth of its energy, and this one's width is 3.10 eV. The mean ε has no plasmon up to 24 eV.", "The mean ε₂ of the transitions between bands is already over 1 at 0.3 eV, the lowest energy that is looked at, so no onset is given.", "The absorption of a small sphere of it in water has no strong, clear peak between 0.5 and 5 eV, but rises to 110 μm² per μm³ by 5 eV. The sphere's plasmon needs ε₁ near −3.5 and a small ε₂.", "From 5.84 eV to 5.91 eV, ε₁ is negative for one polarisation and positive for another. But to count as hyperbolic it has to be larger in size than ε₂ in both, and no such range is 0.05 eV wide. Within that stretch it comes nearest at 5.89 eV, where ε is −0.07 + 3.7i across c and 0.09 + 3.7i along c."]}, "run_times": {"this_property": ["r²SCAN single point with independent-particle optics (12 atoms, 324 k-points, 162-point k-mesh for the optics, 212 bands, k·p interpolation between the k-points): 4.2 min on 4 vCPUs (Intel Xeon)."]}}